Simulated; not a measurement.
{"film": "amorphous ZrO₂", "guest": "Mg", "charge": "+2", "method": "Plane-wave PAW DFT in our DFT code, at Γ, in fixed periodic cells with one added atom of the guest. Many starts were proposed by a learned potential, and r²SCAN found every structure here, with a cutoff of 330 eV, coarse grids and a held total spin. Energies are single points at those structures, with a free spin and the program's search for lower electronic states, in r²SCAN, r²SCAN+rVV10 and PBEsol at 570 eV, and in HSE06 and DD-PBE0 at 510 eV. (The cutoffs are smooth, and the program's warnings quote their upper ends, 10% higher.) Another method may prefer another site, spin or path than r²SCAN's. DD-PBE0 is PBE0 with 1/ε∞ of exact exchange, here 0.22. A full shell with a wide gap was tested for a magnetic state only in r²SCAN. There is no spin–orbit coupling, and no thermal or zero-point term. A cell's highest filled and lowest empty Kohn–Sham levels are given where they lie at the guest, shifted for its images, which can put them outside the gap.", "cells": "The film is modelled by 6 periodic cells, with no surface, which were chosen from 12 for a low energy and a wide gap. First the learned potential PET-MAD-S 1.6 quenched them from the melt at a median rate of about 70 K/ps, with springs to keep hot anions from pairing. r²SCAN, in an earlier build of our DFT code, then aged each by keeping whichever of over 100 local disturbances lowered it, and r²SCAN+rVV10 relaxed it to zero stress. This record uses 3 of them.", "check_against_measurements": "This film and charge haven't been checked. In the method's main check, which it missed, singly charged ions' barriers in SiO₂ and As₂Se₃ were about a quarter too low. Six looser comparisons were from 56% too low to 31% too high, and four disputed or doubtful measurements were missed by factors of 2 to 9.", "known_errors": "Cells' barriers scatter by a median 21% of their mean. A missed chain leaves a barrier too high, and a missed site too low. Searched twice as hard from another seed, 11 barriers under 2.8 eV moved by a mean of 7% (37% at worst). Higher ones are usually too high: 11 moved by a mean of 12% (39% at worst), mostly downwards. The RPA, at r²SCAN's structures, differed from 113 full shells' barriers by a mean of 4%, and VASP's r²SCAN from 14 barriers by 1%. In cells four times as large, 9 barriers at charge +1 moved by a mean of 1.4%, and 3 other saddles weren't found again. Real films have rarer and deeper traps, and other defects, than a few small cells do.", "film_alone": {"atoms_in_a_cell": {"O": 72, "Zr": 36}, "density_g_per_cm3": 5.51, "r²SCAN_permittivity_at_Γ_as_a_median_of_three_cells": {"static": 21.48, "optical": 4.61}, "gap_at_Γ_eV": {"r²SCAN": 4.1, "r²SCAN+rVV10": 4.09, "PBEsol": 3.59, "HSE06": 5.17, "DD-PBE0": 5.66}}, "definitions": "A cell's barrier is the highest top on the lowest chain of hops found that takes the guest from its lowest site to a site at least 10 Å away, and counts from the lowest site. The search, in r²SCAN, pulled the guest from the low sites in many directions, ran elastic bands between some of them, converged the saddles that mattered, and relaxed to both sides of each. The other methods were run only at the first site and r²SCAN's one or two highest tops, so they can miss their own highest. It's that atom's own barrier, with no field and no other defect. The charge is the whole cell's, and the barrier has no correction for its images. The film's strain energy is that of its atoms as they stand, with the guest taken away, over the untouched film. Its lasting change compares the last site with the first, each emptied and relaxed. Two of the film's atoms count as bonded up to 0.33 Å over their covalent radii's sum, unless both are Si, Ge, B or P and they share two or more N, O or C neighbours. A bond is listed as broken or made only if their distance also changes by over 0.5 Å, and a metal's contacts with metals, Si or Ge aren't listed.", "this_charge's_mean_energy_over_the_stablest_at_mid-gap_eV": {"r²SCAN": 0.0, "HSE06": 0.0}, "mean_barrier_eV": {"r²SCAN": 3.18, "r²SCAN+rVV10": 3.2, "PBEsol": 2.91, "HSE06": 3.09, "DD-PBE0": 3.09}, "methods_spread_percent_of_r²SCAN's": 9, "methods_agree_on_the_cells'_order": true, "rates": {"about": "log₁₀ of the rate a second of such a move, from each method's mean barrier, with an assumed prefactor of 10¹³ a second, no field, and the film and the charge unchanged. An error of 0.2 eV is 1.5 powers of ten at 400 °C.", "100 °C": {"r²SCAN": -29.9, "r²SCAN+rVV10": -30.2, "PBEsol": -26.3, "HSE06": -28.7, "DD-PBE0": -28.7, "r²SCAN's_slowest_and_fastest_cells": [-31.9, -26.4]}, "400 °C": {"r²SCAN": -10.8, "r²SCAN+rVV10": -11.0, "PBEsol": -8.8, "HSE06": -10.1, "DD-PBE0": -10.1, "r²SCAN's_slowest_and_fastest_cells": [-11.9, -8.9]}}, "by_cell": {"cell 1": {"search": "16 paths that a learned potential proposed, 531 pulls and 36 bands met 129 sites and 63 converged saddles, in 16,659 force calls, of which the last 5,147 gained little or nothing.", "barrier_eV": {"r²SCAN": 2.92, "r²SCAN+rVV10": 2.94, "PBEsol": 2.66, "HSE06": 2.8, "DD-PBE0": 2.82}, "r²SCAN": {"lowest_site": {"film's_bonds_changed": "none", "neighbours_Å": "O 1.94, O 1.99, O 2.04, O 2.14, O 2.21", "guest's_Bader_charge_e": 1.75, "cell's_moment_μB": 0, "film's_strain_energy_eV": 1.98, "atoms_within_3.6_Å_of_the_guest_xyz": "O -0.44 1.76 -0.70; O -1.27 -1.53 -0.03; O 1.47 -1.17 0.81; O -1.22 0.64 1.64; O -0.04 -0.26 -2.20; O 2.29 1.19 1.31; Zr 0.26 -3.12 0.28; Zr -2.19 -1.24 1.90; Zr -2.05 0.52 -2.35; O 2.52 1.49 -1.27; Zr 3.19 -0.26 0.00; Zr -1.73 2.61 0.68; O -2.99 1.28 -0.59; O 0.94 -2.77 -1.67; Zr 1.06 3.12 -1.17; O 2.91 -0.96 -1.88"}, "highest_top": {"distance_from_the_lowest_site_Å": 6.4, "film's_bonds_changed_since_then": {"broken": {"Zr–O": 5}, "made": {"Zr–O": 7}}, "neighbours_Å": "O 1.84, O 1.93, O 1.96, O 2.01, O 2.02", "guest's_Bader_charge_e": 1.74, "cell's_moment_μB": 0, "highest_filled_level": {"over_the_film's_valence_edge_eV": -0.13, "share_on_the_guest": 0.0}, "film's_strain_energy_eV": 4.96, "atoms_within_3.6_Å_of_the_guest_xyz": "O -1.81 0.21 0.30; O 0.23 -1.86 0.45; O 1.74 -0.13 -0.87; O 0.66 1.30 1.38; O -0.24 1.61 -1.19; Zr -1.63 2.13 0.96; Zr 2.68 0.91 0.70; Zr 1.04 0.15 -2.77; Zr 1.74 -2.56 -0.64; O 0.99 -1.93 -2.55; Zr -2.97 -1.02 1.26; O -1.77 -1.64 -2.50"}, "hops": [{"top_eV": 2.76, "neighbours_at_the_top_Å": "O 1.94, O 1.95, O 2.01, O 2.06, O 2.44, O 2.56", "next_site_eV": 2.3, "neighbours_there_Å": "O 1.94, O 1.95, O 1.95, O 1.96, O 2.13", "guest_moves_Å": 4.4, "film's_largest_move_Å": 1.2, "lesser_sites_passed": 2}, {"top_eV": 2.68, "neighbours_at_the_top_Å": "O 1.91, O 1.92, O 1.93, O 2.04, O 2.18", "next_site_eV": 1.94, "neighbours_there_Å": "O 1.89, O 2.13, O 2.13, O 2.17, O 2.18, O 2.31", "guest_moves_Å": 1.5, "film's_largest_move_Å": 1.4, "lesser_sites_passed": 1}, {"top_eV": 2.92, "neighbours_at_the_top_Å": "O 1.84, O 1.93, O 1.96, O 2.01, O 2.02", "next_site_eV": 1.28, "neighbours_there_Å": "O 1.91, O 1.93, O 2.02, O 2.03, O 2.08", "guest_moves_Å": 3.0, "film's_largest_move_Å": 2.4, "lesser_sites_passed": 3}, {"top_eV": 1.63, "neighbours_at_the_top_Å": "O 1.90, O 1.92, O 1.95, O 2.13, O 2.55", "next_site_eV": 1.29, "neighbours_there_Å": "O 1.94, O 1.99, O 2.02, O 2.02, O 2.06", "guest_moves_Å": 1.6, "film's_largest_move_Å": 0.3}, {"top_eV": 2.43, "neighbours_at_the_top_Å": "O 1.97, O 2.12, O 2.25, O 2.26, O 2.33, O 2.38", "next_site_eV": 1.83, "neighbours_there_Å": "O 1.95, O 1.99, O 2.00, O 2.02, O 2.44", "guest_moves_Å": 2.9, "film's_largest_move_Å": 0.8}], "film's_bonds_changed_at_the_end": {"broken": {"Zr–O": 1}, "made": {"Zr–O": 1}}, "lasting_change_in_the_film_eV": 0.0}}, "cell 2": {"search": "4 paths that a learned potential proposed, 314 pulls and 14 bands met 58 sites and 26 converged saddles, in 9,654 force calls, of which the last 4,738 gained little or nothing.", "barrier_eV": {"r²SCAN": 3.29, "r²SCAN+rVV10": 3.3, "PBEsol": 3.02, "HSE06": 3.24, "DD-PBE0": 3.24}, "r²SCAN": {"lowest_site": {"film's_bonds_changed": {"made": {"Zr–O": 1}}, "neighbours_Å": "O 2.09, O 2.10, O 2.11, O 2.16, O 2.32, O 2.39", "guest's_Bader_charge_e": 1.77, "cell's_moment_μB": 0, "film's_strain_energy_eV": 2.21, "atoms_within_3.6_Å_of_the_guest_xyz": "O -1.06 1.65 0.72; O 0.36 -0.70 1.95; O -1.60 -1.19 -0.68; O 2.11 -0.45 -0.03; O 0.51 -0.57 -2.19; O 0.98 1.87 -1.13; Zr 2.37 -0.40 2.05; Zr -1.57 -0.82 -2.68; Zr -0.34 3.27 -0.42; O 2.36 1.78 1.49; Zr 2.31 -1.67 -1.73; O 0.82 -3.07 -1.34; Zr 3.07 1.49 -0.66; Zr 1.16 1.15 -3.20; Zr -2.58 1.44 2.04"}, "highest_top": {"distance_from_the_lowest_site_Å": 10.1, "film's_bonds_changed_since_then": {"broken": {"Zr–O": 1}}, "neighbours_Å": "O 1.88, O 2.01, O 2.04, O 2.05, O 2.63, Zr 3.51", "guest's_Bader_charge_e": 1.73, "cell's_moment_μB": 0, "film's_strain_energy_eV": 2.88, "atoms_within_3.6_Å_of_the_guest_xyz": "O -1.17 1.02 1.05; O 1.46 -1.24 -0.60; O 0.46 1.55 -1.25; O -0.32 -1.76 1.00; O -0.52 -1.17 -2.30; Zr 1.38 -0.05 -2.35; Zr -1.84 -0.87 2.10; Zr -0.16 -2.85 -1.00; O 1.45 1.97 2.18; Zr -1.00 3.04 -0.86; O 3.07 1.05 -0.76; O -3.22 -0.79 0.68; Zr 1.75 -2.47 1.64; Zr -0.54 2.32 2.50; Zr 3.09 0.99 1.34; O 2.60 -0.67 2.35"}, "hops": [{"top_eV": 3.12, "neighbours_at_the_top_Å": "O 1.92, O 1.92, O 1.92, O 1.92", "next_site_eV": 1.95, "neighbours_there_Å": "O 1.81, O 1.93, O 1.93, O 1.99, O 2.19", "guest_moves_Å": 4.5, "film's_largest_move_Å": 1.3, "lesser_sites_passed": 2}, {"top_eV": 2.54, "neighbours_at_the_top_Å": "O 1.81, O 1.91, O 2.07, O 2.14, O 2.24", "next_site_eV": 2.38, "neighbours_there_Å": "O 1.87, O 1.98, O 2.02, O 2.14, O 2.19, O 2.25", "guest_moves_Å": 1.8, "film's_largest_move_Å": 1.1, "lesser_sites_passed": 1}, {"top_eV": 3.25, "neighbours_at_the_top_Å": "O 1.91, O 1.95, O 2.02, O 2.07, O 2.63, O 2.65", "next_site_eV": 1.35, "neighbours_there_Å": "O 1.96, O 1.99, O 1.99, O 2.10, O 2.17", "guest_moves_Å": 3.4, "film's_largest_move_Å": 1.4, "lesser_sites_passed": 3}, {"top_eV": 1.65, "neighbours_at_the_top_Å": "O 1.95, O 1.98, O 1.99, O 2.18, O 2.19", "next_site_eV": 1.17, "neighbours_there_Å": "O 1.97, O 2.00, O 2.05, O 2.15, O 2.18", "guest_moves_Å": 0.2, "film's_largest_move_Å": 1.2}, {"top_eV": 3.29, "neighbours_at_the_top_Å": "O 1.88, O 2.01, O 2.04, O 2.05, O 2.63, Zr 3.51", "next_site_eV": 2.87, "neighbours_there_Å": "O 1.96, O 1.98, O 2.05, O 2.10, O 2.15", "guest_moves_Å": 6.7, "film's_largest_move_Å": 1.0, "lesser_sites_passed": 3}], "film's_bonds_changed_at_the_end": {"broken": {"Zr–O": 2}, "made": {"Zr–O": 1}}, "lasting_change_in_the_film_eV": 0.0}}, "cell 3": {"search": "8 paths that a learned potential proposed, 514 pulls and 18 bands met 179 sites and 48 converged saddles, in 17,901 force calls, of which the last 3,212 gained little or nothing.", "barrier_eV": {"r²SCAN": 3.32, "r²SCAN+rVV10": 3.36, "PBEsol": 3.05, "HSE06": 3.22, "DD-PBE0": 3.22}, "r²SCAN": {"lowest_site": {"film's_bonds_changed": {"broken": {"Zr–O": 11}, "made": {"Zr–O": 11}}, "neighbours_Å": "O 1.94, O 1.98, O 2.16, O 2.26, O 2.29, O 2.37", "guest's_Bader_charge_e": 1.76, "cell's_moment_μB": 0, "film's_strain_energy_eV": 2.24, "atoms_within_3.6_Å_of_the_guest_xyz": "O 0.85 -0.05 1.74; O 1.37 -1.24 -0.71; O -0.48 -0.08 -2.10; O 0.20 2.17 -0.63; O -1.71 0.81 1.29; O -1.04 -1.88 0.99; Zr -1.58 1.73 -1.78; Zr 0.41 -2.06 -2.32; Zr -0.31 1.22 3.00; Zr 0.50 -2.00 2.57; Zr -2.72 -0.84 2.02; O 2.19 1.18 -2.53; O -3.26 0.52 -1.33; O 3.01 1.79 0.66"}, "highest_top": {"distance_from_the_lowest_site_Å": 4.6, "film's_bonds_changed_since_then": {"broken": {"Zr–O": 4}, "made": {"Zr–O": 5}}, "neighbours_Å": "O 1.88, O 2.02, O 2.06, O 2.28, O 2.29", "guest's_Bader_charge_e": 1.75, "cell's_moment_μB": 0, "film's_strain_energy_eV": 4.01, "atoms_within_3.6_Å_of_the_guest_xyz": "O 0.97 -1.53 0.53; O -0.43 1.93 -0.42; O -2.04 0.10 0.29; O -0.93 -1.06 -1.79; O 2.13 0.82 -0.22; Zr -2.00 0.73 -1.62; Zr 1.45 2.41 0.79; O -1.44 -2.71 0.23; Zr 0.41 -2.82 -1.31; O 0.87 0.32 -3.03; O 1.10 1.26 2.75; Zr 3.05 -1.09 0.11; O 2.21 -1.92 -1.69; O -1.60 -1.57 2.53; Zr -0.08 -2.77 1.99; Zr -3.13 -1.42 1.04"}, "hops": [{"top_eV": 3.32, "neighbours_at_the_top_Å": "O 1.86, O 1.92, O 1.92, O 1.92", "next_site_eV": 2.51, "neighbours_there_Å": "O 1.95, O 1.97, O 2.08, O 2.09, O 2.13, O 2.35", "guest_moves_Å": 4.2, "film's_largest_move_Å": 1.2}, {"top_eV": 3.32, "neighbours_at_the_top_Å": "O 1.88, O 2.02, O 2.06, O 2.28, O 2.29", "next_site_eV": 1.07, "neighbours_there_Å": "O 2.00, O 2.00, O 2.01, O 2.07", "guest_moves_Å": 3.1, "film's_largest_move_Å": 0.9}, {"top_eV": 1.25, "neighbours_at_the_top_Å": "O 2.00, O 2.02, O 2.06, O 2.07, O 2.58", "next_site_eV": 0.91, "neighbours_there_Å": "O 1.96, O 2.02, O 2.05, O 2.11", "guest_moves_Å": 0.9, "film's_largest_move_Å": 0.8, "lesser_sites_passed": 1}, {"top_eV": 3.06, "neighbours_at_the_top_Å": "O 1.88, O 1.89, O 1.97, O 2.37, O 2.52", "next_site_eV": 1.92, "neighbours_there_Å": "O 1.93, O 1.98, O 2.02, O 2.06, O 2.07, O 2.62", "guest_moves_Å": 4.6, "film's_largest_move_Å": 0.6, "lesser_sites_passed": 2}, {"top_eV": 2.27, "top_is": "a site with next to no barrier beside it", "neighbours_at_the_top_Å": "O 1.94, O 2.00, O 2.02, O 2.03, O 2.13", "next_site_eV": 2.27, "neighbours_there_Å": "O 1.94, O 2.00, O 2.02, O 2.03, O 2.13", "guest_moves_Å": 1.0, "film's_largest_move_Å": 1.0, "lesser_sites_passed": 1}], "film's_bonds_changed_at_the_end": {"broken": {"Zr–O": 3}, "made": {"Zr–O": 4}}, "lasting_change_in_the_film_eV": 0.0}}}, "run_times": ["further relaxations at one charge, in r²SCAN at the searches' cutoff, in our DFT code, 3 runs (109 atoms): 1,312 to 1,323 s each on 8 vCPUs (AMD EPYC 9755).", "a stretch of the search for hops, in r²SCAN at the searches' cutoff, in our DFT code, 10 runs (109 atoms): 897 to 7,619 s each on 16 vCPUs (AMD EPYC, AMD EPYC 9755, Intel Xeon, Intel Xeon 6975P-C).", "searches for saddles and their ends with a learned potential, and not DFT, 6 runs (109 atoms): 453 to 586 s each on one shared H100.", "saddles from proposed paths, in r²SCAN at the searches' cutoff, in our DFT code, 3 runs (109 atoms): 1,543 to 9,547 s each on 8 vCPUs (AMD EPYC, Intel Xeon).", "bands that could complete a lower chain, in r²SCAN at the searches' cutoff, in our DFT code, 3 runs (109 atoms): 25 to 62 s each on one H100.", "a stretch of the search for hops, in r²SCAN at the searches' cutoff, in our DFT code (109 atoms): 558 s on one H100.", "single points in r²SCAN, with the search for lower states, in our DFT code, 10 runs (108 to 109 atoms): 219 to 597 s each on 8 vCPUs (AMD EPYC, AMD EPYC 9755, Intel Xeon).", "single points in r²SCAN, then r²SCAN+rVV10, then PBEsol, with the search for lower states, in our DFT code, 9 runs (109 atoms): 118 to 192 s each on 8 vCPUs (AMD EPYC, AMD EPYC 9755).", "single points in HSE06, then DD-PBE0, with the search for lower states, in our DFT code, 9 runs (109 atoms): 15 to 21 s each on one H100.", "relaxations of the film with the guest taken out, in r²SCAN at the searches' cutoff, in our DFT code, 3 runs (108 atoms): 325 to 1,948 s each on 4 vCPUs (AMD EPYC 9755, Intel Xeon)."]}